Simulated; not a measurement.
{"formula": "HfZrS6", "space_group": "Pm", "property": "a calculation that gave no result", "of": {"calculation": "a search for hops corrected in HSE06", "settings": {"ion": "S", "by": "interstitial", "charge": 0, "directions": 1}}, "method": {"name": "a search for hops corrected in HSE06, for the crystal as relaxed in r²SCAN+rVV10", "program": "dft"}, "notes": ["The remaining notes are on the crystal's structure and ground state.", "The gap in r²SCAN+rVV10 is typically 20 to 30% too narrow, by our tests."], "structure": {"cell": {"a": 5.125, "b": 3.616, "c": 9.001, "beta": 97.41}, "sites": [["Hf", "1a", 0, 0, 0], ["Zr", "1b", 0.4303, 0.5, 0.6905], ["S", "1a", 0.1865, 0, 0.516], ["S", "1a", 0.478, 0, 0.9007], ["S", "1a", 0.5898, 0, 0.5132], ["S", "1b", 0.2441, 0.5, 0.1722], ["S", "1b", 0.839, 0.5, 0.175], ["S", "1b", 0.9532, 0.5, 0.7931]], "relaxed_in": "r²SCAN+rVV10", "starting_structure": "a calculated one from the Materials Project"}, "ground_state": {"method": "r²SCAN+rVV10", "program": "dft", "energy_above_hull_meV_per_atom": 0, "magnetic_order": "none"}, "notes_on_the_results": {"notes": ["No barrier is given for interstitial S in a neutral cell, since HSE06's saddle wasn't reached in 10 steps. The search ran in the learned potential PET-MAD, in a supercell of 48 atoms that repeats every 9.8 Å, with the crystal's lattice held. The supercell is neutral, but its interstitial may pass charge to the crystal's bands, and a real one may be charged. The lattice is r²SCAN+rVV10's, and HSE06's own could give another barrier. Nothing is added to HSE06 for the dispersion forces that the ground state's method has. r²SCAN+rVV10 by the DFT code ran first, and put the saddle that seems to limit the path at 0.61 eV above one form of the interstitial, which needn't be the lowest in r²SCAN+rVV10, with no correction for the cell's size. That isn't HSE06's value. As the potential relaxes it in this supercell, without DFT, the interstitial can rest in several forms. Form A is at (0.39, 0.16, 0.42), with 1 Zr at 2.64 Å and 2 S at 2.05 Å. Form B, which is 0.01 eV higher, is at (0.03, 0.34, 0.27), with 1 Hf at 2.62 Å and 2 S at 2.06 Å. Form C, which is 0.15 eV higher, is a pair of S atoms 2.04 Å apart that share one S5 site. Form D, which is 0.25 eV higher, is a pair of S atoms 2.03 Å apart that share one S3 site. In HSE06, form B is the lowest, and form A is as low, form D is as low and form C is 0.20 eV higher. As DFT relaxed form D, an atom moved 0.9 Å, so its energy may be another form's. Energies are counted from the interstitial's lowest form, and the potential's values, in the same supercell, are in brackets. Those values, all of the potential's other figures below and the lengths of the hops come from structures that the potential relaxed and DFT didn't. The interstitial's hops calculated in HSE06 are one from form A to form D, of 1.15 Å, with its saddle at 0.21 eV (0.25); one from form C to form C, in which 3 atoms move together, by 1.44, 1.01 and 1.01 Å, at 0.60 eV (0.46); one from form B to form B, of 1.17 Å along b, at 0.61 eV (0.43); one from form A to form A, of 1.13 Å along b, at 0.63 eV (0.37); one from form D to form D, in which 3 atoms move together, by 1.64, 1.07 and 1.07 Å, at 0.75 eV (0.57); one from form B to form C, of 1.23 Å, at 1.43 eV (0.17). DFT's steps broke off before they had settled the saddle at 1.43 eV, so that energy is only the last step's, and is no result. The potential's own energies, on structures that it relaxed and DFT didn't, give 0.46 eV in this supercell. Taken as they stand, DFT's give a path along b at 0.75 eV. That figure comes from a run that broke down, so it is no result. DFT starts each form from the potential's structure, and can relax it into another, so two forms with one energy in DFT may have become the same. For such a defect a potential can be much farther from DFT than for a simple ion in a salt. In the supercell the potential has 0.46 eV for the saddle that limits its own easiest path, and on the same structures, with no atom moved, a second potential, PET-OMat, has 0.53 eV."]}, "run_times": {"this_calculation": ["HSE06 single point, 38 runs: from 14 s (8 atoms, 32 k-points) to 90 s (49 atoms, 1 k-point, spin-polarised) on 16 vCPUs (AMD EPYC), summing to 42 min.", "r²SCAN+rVV10 single point, 21 runs: from 7 s (8 atoms, 32 k-points) to 42 s (49 atoms, 1 k-point, spin-polarised) on 4 vCPUs (AMD EPYC), summing to 12 min.", "The learned potential PET-MAD, relaxations and nudged elastic bands for an interstitial's hops, then single points of the smaller cell in PET-OMat (49 atoms, at least 18 paths, minima and saddles relaxed again with 289 atoms): 3.3 h on 16 vCPUs (AMD EPYC).", "The learned potential PET-MAD, finite-difference Hessian to precondition DFT's steps, 10 runs (49 atoms): 25 to 52 s each on 4 vCPUs, summing to 7.0 min.", "Together these used 65 vCPU-hours."]}}